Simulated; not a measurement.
{"formula": "Ca3Pt2Zn3", "space_group": "Pnma", "property": "electric field gradients and quadrupole couplings", "method": {"name": "r²SCAN", "program": "dft", "known_error": "These runs use's own PAW data, which differ from the ground state's."}, "notes": ["The gradients are for atoms at rest. Vzz is the tensor's principal value of largest size. A coupling is the size of eQVzz/h, for the isotope's tabulated quadrupole moment Q (Stone, IAEA, INDC(NDS)-0833, 2021). A site's number counts its element's sites in the structure's order.", "Spin–orbit coupling is left out, which can move the gradients at and beside Pt. In our tests it moved some heavy elements' by next to nothing, and Bi's in Bi₂Se₃ by over half.", "We haven't compared a gradient at Pt with measurement, so the known error doesn't cover it."], "caution": "Some of these results are doubtful; see the notes after them.", "values": {"sites": {"Ca1": {"Vzz_1e21_V_per_m2": 3.04, "asymmetry": 0.21, "isotope": "43Ca", "quadrupole_coupling_size_MHz": 3.0, "highest_NQR_line_MHz": 0.64}, "Ca2": {"Vzz_1e21_V_per_m2": -2.83, "asymmetry": 0.65, "isotope": "43Ca", "quadrupole_coupling_size_MHz": 2.8, "highest_NQR_line_MHz": 0.573}, "Pt": {"Vzz_1e21_V_per_m2": -14.1, "asymmetry": 0.86, "Vzz_axis": "at 31° to its shortest bond (to Zn)"}, "Zn1": {"Vzz_1e21_V_per_m2": -7.77, "asymmetry": 0.82, "isotope": "67Zn", "quadrupole_coupling_size_MHz": 22.9, "highest_NQR_line_MHz": 6.24}, "Zn2": {"Vzz_1e21_V_per_m2": 8.29, "asymmetry": 0.45, "isotope": "67Zn", "quadrupole_coupling_size_MHz": 24.5, "highest_NQR_line_MHz": 7.08}}}, "structure": {"cell": {"a": 7.941, "b": 15.333, "c": 5.695}, "sites": [["Ca", "4c", 0.1782, 0.25, 0.1255], ["Ca", "8d", 0.0405, 0.1074, 0.6139], ["Pt", "8d", 0.1169, 0.6062, 0.8835], ["Zn", "4c", 0.334, 0.25, 0.598], ["Zn", "8d", 0.1738, 0.0362, 0.107]], "relaxed_in": "r²SCAN", "starting_structure": "a calculated one from the Alexandria database"}, "ground_state": {"method": "r²SCAN", "program": "dft", "energy_above_hull_meV_per_atom": 6, "magnetic_order": "none"}, "notes_on_the_results": {"notes": ["By Löwdin's projections in the DFT code, Pt's d orbitals hold 9.31 electrons, and dxy + dx²−y² − (dxz + dyz)/2 − dz² is +0.01, with z along the axis of Vzz. These counts move charge from anions to cations, so they compare only between sites with like neighbours, and to about 0.03 electron. A positive imbalance makes Vzz more positive, but uneven p orbitals, which aren't counted, often outweigh it.", "The gradient at Pt is what is left of large parts that cancel.", "At Ca1, Ca2, Zn1 and Zn2, a coarser mesh of k-points may change the gradient by up to a quarter, or by 0.04 × 10²¹ V/m² where it is small.", "Where the asymmetry is near 1, Vzz's sign and axis say little."]}, "run_times": {"this_property": ["r²SCAN single point with electric field gradients (32 atoms, 140 k-points): 4.6 min on 4 vCPUs (Intel Xeon).", "r²SCAN single point with electric field gradients on a coarser k-mesh as a check (32 atoms, 80 k-points): 3.0 min on 4 vCPUs (Intel Xeon).", "r²SCAN single point (32 atoms, 140 k-points): 1.8 min on 16 vCPUs (Intel Xeon).", "Together these used 59 vCPU-minutes."]}}